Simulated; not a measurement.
{"formula": "NaMgF3", "space_group": "Pnma", "property": "the elastic constants, and the bulk, shear and Young's moduli, in HSE06", "method": {"name": "small strains in HSE06, starting from the crystal as relaxed in HSE06", "program": "dft", "run_in": "HSE06", "as_run": ["The DFT code strained the relaxed crystal in HSE06. Its stresses are corrected for a coarse k-mesh by runs of r²SCAN."], "in_general": "The crystal is relaxed in HSE06, with D3 dispersion if its ground state is in HSE06+D3 or has layers, chains or molecules, and strained slightly along each independent direction, in its magnetic order. Each cell's atoms are relaxed on a coarse k-mesh, and r²SCAN's change of stress on a fine one corrects for that, except in magnetic, correlated or nearly gapless insulators. The moduli are Hill's means at 0 K. The DFT code relaxes the crystal and each strained cell's atoms, and gives the stresses. Our own scripts combine them and fit the constants."}, "notes": ["The DFT code strained the relaxed crystal in HSE06. Its stresses are corrected for a coarse k-mesh by runs of r²SCAN."], "structure": {"cell": {"a": 5.508, "b": 7.673, "c": 5.357}, "sites": [["Na", "4c", 0.0493, 0.25, 0.4869], ["Mg", "4a", 0, 0, 0], ["F", "4c", 0.4693, 0.25, 0.593], ["F", "8d", 0.2054, 0.5487, 0.7028]], "relaxed_in": "HSE06", "starting_structure": "a measured one from the Crystallography Open Database"}, "values": {"bulk_modulus_in_HSE06_in_GPa": 74, "shear_modulus_in_HSE06_in_GPa": 45, "Young's_modulus_in_HSE06_in_GPa": 112}, "notes_on_the_results": {"notes": ["Elastic constants in GPa (atoms relaxed under strains of about 1%, x along a and y in the plane of a and b): C₁₁ = 140, C₁₂ = 42.4, C₁₃ = 50.1, C₂₂ = 139, C₂₃ = 38.0, C₃₃ = 126, C₄₄ = 41.4, C₅₅ = 47.2, C₆₆ = 45.8.", "A polycrystal, by Hill's mean: bulk modulus 73.9 GPa, shear modulus 45.0 GPa, Young's modulus 112 GPa, Poisson's ratio 0.25.", "Held at HSE06's lattice and not its own, and with its atoms relaxed, r²SCAN gives a bulk modulus of 71.9 GPa and a shear modulus of 45.4 GPa."]}, "run_times": {"this_calculation": ["r²SCAN relaxation in a fixed cell for the elastic constants, 7 runs (20 atoms, 90 k-points): from 15 s to 47 s (both of those: 4 steps) on 16 vCPUs, summing to 3.3 min.", "HSE06 relaxation in a fixed cell for the elastic constants, 6 runs (20 atoms, 18 k-points): from 61 s to 92 s (both of those: 3 steps) on 16 vCPUs, summing to 7.3 min.", "r²SCAN single point for the elastic constants, 12 runs (20 atoms): from 3 s (18 k-points) to 8 s (90 k-points) on 4 vCPUs (AMD EPYC), summing to 66 s.", "Together these used 2.9 vCPU-hours."]}}